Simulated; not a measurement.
{"formula": "K2MnCl5", "space_group": "I4mm", "property": "magnetic ground state among collinear orders", "method": {"name": "r²SCAN+U+rVV10 (U = 1.7 eV on Mn)", "program": "dft", "known_error": "On oxides and halides with a U in our tests, it told rightly whether a magnet has a net moment or is an antiferromagnet in 158 of 184, missed measured ordered moments by 0.3 μB on average, and gave an order to 10 of 11 that really have none. Its competing phases and elements may have used any of our builds. Put on one zero, their energies agreed within 0.13 meV per atom in nine of ten, but about one magnetic run in fifty ended in another state."}, "notes": ["The moments are spins alone, and a site's is that within a sphere whose radius is about 0.4 of its atom's shortest bond.", "A label such as Cl1 counts that element's sites, in the structure's order.", "In our tests on five chlorides and bromides, the gap in r²SCAN with a U was up to 1.5 eV too narrow."], "caution": "Some of these results are doubtful; see the notes after them.", "structure": {"cell": {"a": 7.075, "c": 8.922}, "sites": [["K", "4b", 0, 0.5, 0], ["Mn", "2a", 0, 0, 0.2202], ["Cl", "2a", 0, 0, 0.9597], ["Cl", "8c", 0.2273, 0.2273, 0.2575]], "relaxed_in": "r²SCAN+U+rVV10 (U = 1.7 eV on Mn)", "starting_structure": "a calculated one from the Alexandria database"}, "values": {"magnetic_order": "ferromagnetic", "kind_of_order_is_decided_in_this_method": true, "net_moment_μB_per_formula_unit": 4.0, "magnetisation_T": 0.21, "site_moments_μB": {"Mn": 3.72, "Cl1": 0.05, "Cl2": -0.04}, "list_of_orders": [{"order": "parallel spins", "energy_meV_per_magnetic_atom": 0}, {"order": "spins opposed in 1/4 of the Mn–Mn pairs at 6.70 Å and 1/4 at 7.08 Å", "energy_meV_per_magnetic_atom": 5.6}, {"order": "spins opposed in half of the Mn–Mn pairs at 6.70 Å and half at 7.08 Å", "energy_meV_per_magnetic_atom": 11.0}, {"order": "spins opposed in half of the Mn–Mn pairs at 6.70 Å and all at 7.08 Å", "energy_meV_per_magnetic_atom": 11.3}, {"order": "spins opposed in all of the Mn–Mn pairs at 6.70 Å and none at 7.08 Å", "energy_meV_per_magnetic_atom": 22}]}, "ground_state": {"method": "r²SCAN+U+rVV10", "program": "dft", "energy_above_hull_meV_per_atom": 47}, "notes_on_the_results": {"notes": ["By their coarse meshes of k-points, the list's energies can be several meV off.", "This is the lowest state found from five collinear starts. The list's distances and energies, per Mn, are from rougher runs with fewer k-points, on the structure relaxed from parallel spins. With the full k-points, and relaxed only where that promised a gain, the best other state of short period (spins opposed in half of the pairs at 6.70 Å and half at 7.08 Å) lies 11.0 meV per Mn higher. An order that turns over less often, as with two layers up and two down, or unevenly, as with one spin in four, lies closer to parallel spins, at +5.6 meV per Mn with the full k-points, but isn't counted as the best other state.", "The electrons with a U may settle in several states, and this is the lowest that a search found in this cell."]}}